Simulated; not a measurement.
{"formula": "Sb3O2S2", "space_group": "C2/m", "property": "optical response and colour of a metal", "method": {"name": "r²SCAN+rVV10", "program": "dft", "known_error": "In our tests on 21 metals, its reflectance near 633 nm missed the measured one by 4 percentage points in the median, but by 19 to 28 in copper, TiN and AuAl₂, and in an earlier test by 38 in VN."}, "notes": ["The spectrum is that of independent particles, without local fields or spin–orbit coupling. The free electrons' damping isn't calculated, but taken as 0.1 eV. The transitions between bands are smeared by 0.1 eV, and their lifetimes, which would smooth peaks and dips, are left out.", "A reflectance is a flat surface's at normal incidence, and the colour is that of its mirror reflection in daylight. They and ε are means over polarisations. The film is free-standing and has that mean ε, and the sunlight is AM1.5G. The sphere is far smaller than the wavelength, and a value for a range is a mean over photon energy.", "Local fields would change ε most for light polarised perpendicular to its layers.", "The lowest plasmon is taken as the first energy at which ε₁ rises through zero with an ε₂ under 2, or under 5 if that zero is sharp. The strongest peak of energy loss can lie far higher. Over 8 eV ε₁ often grazes zero, so the plasmon can be many eV wide, and another zero could have counted. Its energy hasn't been tested against measurement."], "values": {"unscreened_plasma_energy_of_free_electrons_eV": 2.85, "least_unscreened_plasma_energy_over_polarisations_eV": 1.77, "polarisation_of_plasmon_and_onset": "in the direction in which the crystal conducts best", "lowest_plasmon_eV": 10.31, "interband_onset_eV": null, "reflectance_percent": {"450 nm": 40, "550 nm": 30, "633 nm": 29, "650 nm": 29}, "permittivity_at_633_nm": {"ε1": 9.1, "ε2": 4.1}, "interband_ε2": {"0.5 eV": 4.2, "0.75 eV": 3.7, "1 eV": 4.9, "1.25 eV": 4.8, "1.5 eV": 3.9, "2 eV": 4.1, "3 eV": 11, "5 eV": 7.8}, "colour_CIELAB": {"L*": 63, "a*": 1, "b*": -11, "C*": 11}, "sunlight_absorbed_by_an_opaque_piece_percent": 67, "daylight_through_a_10_nm_film_percent": 54, "width_of_hyperbolic_range_eV": 0.29, "absorption_of_a_small_sphere_in_water_um2_per_um3": {"400 to 700 nm": 6.6, "700 to 1350 nm": 6.2}, "mean_interband_ε2_from_800_to_2500_nm": 4.3}, "structure": {"cell": {"a": 12.304, "b": 4.063, "c": 6.143, "beta": 111.66}, "sites": [["Sb", "2a", 0, 0, 0], ["Sb", "4i", 0.1907, 0, 0.7648], ["O", "4i", 0.2802, 0, 0.1192], ["S", "4i", 0.386, 0, 0.7031]], "relaxed_in": "r²SCAN+rVV10", "starting_structure": "a calculated one from the Alexandria database"}, "ground_state": {"method": "r²SCAN+rVV10", "program": "dft", "energy_above_hull_meV_per_atom": 83, "magnetic_order": "none"}, "notes_on_the_results": {"notes": ["The free electrons' plasma energy is 2.85 eV (4.1 at 7° from a, 2.1 nearly perpendicular to the ab plane and 1.8 along b). The plasmon is given for light polarised in the direction in which the crystal conducts best. That polarisation's ε₁ first rises through zero at 1.11 eV, but with an ε₂ of 8.0 that is too damped to count as a plasmon. The lowest zero that is sharp, or has little loss, is the plasmon at 10.31 eV.", "Up to 8 eV, the mean ε₂ of the transitions between bands has local peaks of 5.1 at 1.1 eV and 14 at 3.4 eV. For light polarised in the direction in which the crystal conducts best, the ε₂ of the transitions between bands is already over 1 at 0.3 eV, the lowest energy that is looked at, so no onset is given. A clear window, in which it stays under 1 just above the plasmon, is looked for only where the plasmon lies under 5 eV.", "Between 0.5 and 5 eV, a small sphere of it in water absorbs with its most prominent peak at 1.04 eV, where its cross-section for each volume is 7.1 μm² per μm³ and ε is −1.7 + 7.8i for the polarisation that absorbs most. By 5 eV that cross-section has risen further, to 60. The sphere's plasmon needs ε₁ near −3.5 and a small ε₂.", "From 0.58 eV to 0.87 eV the crystal is hyperbolic: ε₁ is negative for one polarisation and positive for another, and in both larger in size than ε₂. The loss matters least at 0.75 eV, where ε is −15 + 8.7i at 8° from a and 7.8 + 4.4i along b. Its lower end is set by the positive ε₁, and just beyond it ε is 4.6 + 4.8i along b. Its upper end is set by the negative ε₁, and just beyond it ε is −7.6 + 7.6i at 9° from a."]}, "run_times": {"this_property": ["r²SCAN+rVV10 single point with independent-particle optics (7 atoms, 432 k-points, 77 bands, k·p interpolation between the k-points): 49 s on 16 vCPUs (Intel Xeon)."]}}